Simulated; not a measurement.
{"formula": "ScTe3", "space_group": "Cmcm", "property": "electric field gradients and quadrupole couplings", "method": {"name": "r²SCAN+rVV10", "program": "dft", "known_error": "In our tests on 74 crystals, 83 quadrupole couplings of various elements lay typically 10% from the measured ones, and within 25% four times in five, though small ones can be far off."}, "notes": ["The gradients are for atoms at rest. Vzz is the tensor's principal value of largest size. A coupling is the size of eQVzz/h, for the isotope's tabulated quadrupole moment Q (Stone, IAEA, INDC(NDS)-0833, 2021). A site's number counts its element's sites in the structure's order.", "Spin–orbit coupling is left out, which can move the gradients at and beside Te. In our tests it moved some heavy elements' by next to nothing, and Bi's in Bi₂Se₃ by over half."], "caution": "Some of these results are doubtful; see the notes after them.", "values": {"sites": {"Sc": {"Vzz_1e21_V_per_m2": -1.44, "asymmetry": 0.08, "Vzz_axis": "along b (towards a neighbouring Te)", "isotope": "45Sc", "quadrupole_coupling_size_MHz": 7.66, "highest_NQR_line_MHz": 1.64}, "Te1": {"Vzz_1e21_V_per_m2": -4.91, "asymmetry": 0.55}, "Te2": {"Vzz_1e21_V_per_m2": -55.0, "asymmetry": 0.12}, "Te3": {"Vzz_1e21_V_per_m2": -56.2, "asymmetry": 0.07}}}, "structure": {"cell": {"a": 4.174, "b": 24.831, "c": 4.322}, "sites": [["Sc", "4c", 0, 0.1715, 0.25], ["Te", "4c", 0, 0.2925, 0.25], ["Te", "4c", 0, 0.5753, 0.25], ["Te", "4c", 0, 0.9247, 0.25]], "relaxed_in": "r²SCAN+rVV10", "starting_structure": "a guess, made by putting other elements into another crystal's structure, and relaxing or resizing it with learned potentials"}, "ground_state": {"method": "r²SCAN+rVV10", "program": "dft", "energy_above_hull_meV_per_atom": 89, "magnetic_order": "none"}, "notes_on_the_results": {"notes": ["At Te1, Te2 and Te3, a coarser mesh of k-points may change the gradient by up to a quarter, or by 0.04 × 10²¹ V/m² where it is small."]}, "run_times": {"this_property": ["r²SCAN+rVV10 single point with electric field gradients, 2 runs (8 atoms): 18 s (810 k-points) and 23 s (1,760 k-points) on 16 vCPUs (AMD EPYC)."]}}